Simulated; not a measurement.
{"formula": "Cs2SiF6", "space_group": "Fm-3m", "property": "infrared spectrum", "method": {"name": "r²SCAN, from the harmonic vibrations at Γ and the Born charges", "program": "our DFT code", "known_error": "In our tests of r²SCAN on 200 measured infrared and Raman lines of 41 crystals, half of the frequencies were within 1.6% and nine in ten within 7%, soft ones worst, but no intensity was compared with a measurement."}, "notes": ["By symmetry, the optical modes are A1g + Eg + 2T2g, seen in Raman spectra alone; 3T1u, seen in infrared spectra alone; and T1g + T2u, seen in neither.", "Only a few kinds of bond are examined in naming a mode's motion, so it may also stretch others.", "The lines are at their harmonic, transverse frequencies. Stability away from Γ wasn't calculated. Intensities are areas, averaged over directions and for a mole of the formula as it's written. A relative one has the largest as 100, and is null where symmetry forbids the line. Only the main shares of the kinetic energy are given.", "The remaining notes are on the crystal's structure and ground state.", "The gap of a halide in r²SCAN is typically 25 to 35% too narrow, by our tests."], "caution": "The crystal's structure or ground state is in some doubt; see the notes after the results.", "values": {"infrared_active_lines": 3, "strongest_line_cm-1": 718, "its_intensity_km_per_mol": 1576, "total_intensity_km_per_mol": 2064, "highest_polar_longitudinal_frequency_cm-1": 773, "lines": [{"frequency_cm-1": 66, "symmetry": "T2g", "relative_intensity": null, "raman_active": true, "kinetic_energy": "Cs 100%"}, {"frequency_cm-1": 86, "symmetry": "T1g", "relative_intensity": null, "raman_active": false, "kinetic_energy": "F 100%", "motion": "turns SiF₆ groups"}, {"frequency_cm-1": 94, "symmetry": "T1u", "relative_intensity": 15, "raman_active": false, "kinetic_energy": "F 53%, Cs 35%", "motion": "shifts SiF₆ groups"}, {"frequency_cm-1": 263, "symmetry": "T2u", "relative_intensity": null, "raman_active": false, "kinetic_energy": "F 100%", "motion": "bends SiF₆ groups"}, {"frequency_cm-1": 393, "symmetry": "T2g", "relative_intensity": null, "raman_active": true, "kinetic_energy": "F 100%", "motion": "bends SiF₆ groups"}, {"frequency_cm-1": 467, "symmetry": "T1u", "relative_intensity": 16, "raman_active": false, "kinetic_energy": "F 83%, Si 17%", "motion": "bends SiF₆ groups"}, {"frequency_cm-1": 468, "symmetry": "Eg", "relative_intensity": null, "raman_active": true, "kinetic_energy": "F 100%", "motion": "stretches Si–F antisymmetrically"}, {"frequency_cm-1": 638, "symmetry": "A1g", "relative_intensity": null, "raman_active": true, "kinetic_energy": "F 100%", "motion": "stretches Si–F symmetrically"}, {"frequency_cm-1": 718, "symmetry": "T1u", "relative_intensity": 100, "raman_active": false, "kinetic_energy": "Si 63%, F 36%", "motion": "stretches Si–F antisymmetrically"}]}, "structure": {"cell": {"a": 8.885}, "sites": [["Cs", "8c", 0.25, 0.25, 0.25], ["Si", "4a", 0, 0, 0], ["F", "24e", 0.1913, 0, 0]], "relaxed_in": "r²SCAN", "starting_structure": "a measured one from the Crystallography Open Database"}, "measured": ["The measured highest infrared-active phonon that isn't an LO mode is 723 cm⁻¹, by infrared absorption, on a powder (Butucelba, thesis, 1971).", "A measured frequency includes anharmonicity, which a harmonic one leaves out, and a mode that the measurement doesn't see can lie higher."], "ground_state": {"method": "r²SCAN", "program": "our DFT code", "energy_above_hull_meV_per_atom": 0, "magnetic_order": "none"}, "notes_on_the_results": {"notes": ["The Born charges, as means over directions and each element's atoms, are 1.31 for Cs, 3.23 for Si and −0.98 for F. A flat surface's strongest phonon polariton, at which the permittivity is −1, lies at 754 cm⁻¹.", "The remaining notes are on the crystal's structure and ground state.", "Only estimates put some other structures of this formula higher, so one may still be lower. They rest partly on a stored DFT result in VASP's r²SCAN, shifted by a fit to the scale of our DFT code's r²SCAN, and partly on a structure that a learned potential relaxed, and DFT didn't."]}, "run_times": {"this_property": ["Our DFT code, r²SCAN DFPT Γ-point phonons, permittivity and Born charges with their ground state (9 atoms, 4×4×4 k-mesh, further k-points of its own for the field's response): 34 s on 4 vCPUs (AMD EPYC)."]}}